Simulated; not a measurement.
{"formula": "Ca2CrVO7", "space_group": "Cm", "property": "dielectric response", "method": {"name": "r²SCAN+U (U = 1 eV on Cr and 1 eV on V) finite displacements for the vibrations and the Born charges, by forces and Berry phases, and HSE06 perturbation theory for the electronic permittivity, at 0 K, in its magnetic order", "program": "dft", "known_error": "In our tests of this method on magnetic insulators in which HSE06 gave a value, most of them with a U, the electronic permittivity was typically 5% from the measured one (12 crystals, whose mean errors reached 10%), and the static one typically 7% (15, many measured at room temperature, whose mean errors reached 21%)."}, "notes": ["Perturbation theory here doesn't take r²SCAN with spin, so the electronic permittivity is HSE06's, on the same structure.", "The indices and the reflectance, at normal incidence, hold well below the gap and above the vibrations, and the polarisability is by Clausius and Mossotti's relation. A single permittivity is a mean over directions, and the single index and the reflectance follow from the mean electronic permittivity. The principal indices are listed lowest first, and the birefringence is their spread.", "Tensors have x along a and y in the plane of a and b, and a Born tensor is that of the atom at its site's listed position, with a row for each direction of the field. An element's sites are numbered in the structure's order.", "The listed frequencies are harmonic, at Γ and transverse, with each degenerate set given once. Stability away from Γ wasn't calculated.", "The static permittivity is for a cell that keeps its shape, so it leaves out any part from a piezoelectric strain.", "The remaining notes are on the crystal's structure and ground state.", "r²SCAN+U can choose the wrong magnetic order, or give one to a crystal that really has none."], "caution": "Some of these results are doubtful; see the notes after them.", "values": {"static_permittivity": 9.56, "electronic_permittivity": 3.44, "ionic_permittivity": 6.12, "refractive_index": 1.85, "principal_refractive_indices": [1.827, 1.828, 1.908], "birefringence": 0.082, "reflectance_below_the_gap": 0.09, "electronic_polarisability_Å3_per_formula_unit": 17.2, "static_permittivity_tensor": [[9.74, 0, 0.05], [0, 10.2, 0], [0.05, 0, 8.77]], "electronic_permittivity_tensor": [[3.64, 0, 0.03], [0, 3.34, 0], [0.03, 0, 3.34]], "born_charges_e": [{"site": "Ca", "mean": 2.78, "tensor": [[2.65, -0.04, 0.16], [-0.13, 2.82, 0], [0.11, -0.02, 2.88]]}, {"site": "Cr", "mean": 4.16, "tensor": [[4.71, 0, 0.21], [0, 4.5, 0], [0.38, 0, 3.28]]}, {"site": "V", "mean": 4.13, "tensor": [[4.95, 0, -0.47], [0, 3.64, 0], [-0.03, 0, 3.79]]}, {"site": "O1", "mean": -1.94, "tensor": [[-1.9, 0, -1.5], [0, -1.27, 0], [-1.01, 0, -2.65]]}, {"site": "O2", "mean": -2.19, "tensor": [[-5.13, 0, 1.18], [0, -0.7, 0], [0.91, 0, -0.74]]}, {"site": "O3", "mean": -1.96, "tensor": [[-2.01, 0, -1.38], [0, -1.06, 0], [-1.06, 0, -2.8]]}, {"site": "O4", "mean": -1.92, "tensor": [[-1.46, 0.56, 0.52], [0.2, -2.55, -1.25], [0.21, -1.35, -1.74]]}, {"site": "O5", "mean": -1.97, "tensor": [[-1.5, 0.33, 0.3], [0.21, -2.82, -1.32], [0.09, -1.27, -1.58]]}], "infrared_active_frequencies_cm-1": [108, 120, 121, 130, 148, 157, 193, 200, 235, 245, 277, 278, 281, 314, 316, 324, 326, 339, 362, 368, 385, 425, 481, 740, 761, 828, 838, 870, 898, 923], "permittivity_that_each_adds": [0.78, 0.03, 0.37, 0.02, 0.0, 0.18, 0.01, 0.82, 0.71, 0.06, 0.09, 0.33, 0.23, 0.41, 0.07, 0.03, 0.18, 0.04, 0.0, 0.0, 0.36, 0.01, 0.0, 0.39, 0.5, 0.27, 0.08, 0.07, 0.0, 0.06], "other_optical_frequencies_cm-1": [], "highest_polar_longitudinal_frequency_cm-1": 991}, "structure": {"cell": {"a": 7.193, "b": 9.232, "c": 4.946, "beta": 101.7}, "sites": [["Ca", "4b", 0, 0.1969, 0], ["Cr", "2a", 0.2704, 0, 0.5884], ["V", "2a", 0.7221, 0, 0.4153], ["O", "2a", 0.1197, 0, 0.2867], ["O", "2a", 0.4969, 0, 0.5042], ["O", "2a", 0.8853, 0, 0.7145], ["O", "4b", 0.2418, 0.3495, 0.226], ["O", "4b", 0.2611, 0.1479, 0.7846]], "relaxed_in": "r²SCAN+U (U = 1 eV on Cr and 1 eV on V)", "starting_structure": "a calculated one from the Open Quantum Materials Database"}, "ground_state": {"method": "r²SCAN+U", "program": "dft", "energy_above_hull_meV_per_atom": 53, "magnetic_order": "ferromagnetic", "kind_of_order_is_decided_in_this_method": false}, "notes_on_the_results": {"notes": ["Of the 6.12 that the ions add to the mean permittivity, 0.82 comes from the vibration at 200 cm⁻¹ (kinetic energy 65% Ca, 14% Cr and 12% O), 0.78 from that at 108 cm⁻¹ (80% O and 16% Ca) and 0.71 from that at 235 cm⁻¹ (55% Ca, 30% O and 10% Cr). The polar vibrations' mean frequency, weighted by what each adds and taken over inverse squares, is 197 cm⁻¹.", "The lowest optical vibration's kinetic energy is 80% O and 16% Ca, and the highest one's 94% O.", "Where the gap without exact exchange is narrow or closed, as it is here, HSE06's electronic permittivity can be far off.", "For comparison, the crystal was relaxed again and calculated wholly in PBEsol, with a U of 2.8 eV on Cr and 2.4 eV on V. Its volume there is 1.0% smaller. Its gap on the k-mesh is then 0.52 eV. That gives a mean electronic permittivity of 4.04 and a static one of 10.7, with the lowest vibration at 111 cm⁻¹. That relaxation, and any run in PBEsol with phonons or Berry phases, count in this record's times, but not in its values.", "The remaining notes are on the crystal's structure and ground state.", "The magnetic order is undecided, since the lowest states are too close to rank with confidence.", "The gap depends on the order: in r²SCAN+U and on the same k-points, another state, with opposed spins and no net moment, has a gap that is 0.23 eV wider.", "In our tests on oxides of tetravalent or pentavalent Cr, so narrow a gap in r²SCAN with a U was typically a quarter of HSE06's. So it may be several times too narrow, though the only one that we could set against measurement was too wide."]}, "run_times": {"this_property": ["r²SCAN+U finite-difference Γ-point phonons with their ground state (11 atoms, 256 k-points, spin-polarised): 29 min on 16 vCPUs (Intel Xeon).", "r²SCAN+U single point with Berry-phase polarisation, 39 runs (11 atoms, 392 k-points, spin-polarised): 14 s to 2.2 min each on 16 vCPUs, summing to 29 min.", "HSE06 single point (11 atoms, 48 k-points, spin-polarised): 4.4 min on 16 vCPUs (Intel Xeon).", "HSE06 DFPT permittivity and Born charges with their ground state (11 atoms, 48 k-points, further k-points of its own for the field's response, spin-polarised): 4.6 min on 32 vCPUs (Intel Xeon).", "PBEsol+U single point, 5 runs (11 atoms, spin-polarised): from 5 s (36 k-points, light settings) to 29 s (60 k-points) on 4 vCPUs (Intel Xeon), summing to 98 s.", "PBEsol+U search for the lowest filling of the orbitals, 2 runs (11 atoms, 16 k-points, spin-polarised, light settings): 5 to 37 s each on 4 vCPUs (Intel Xeon).", "PBEsol+U relaxation (11 atoms, 120 k-points, spin-polarised, 6 steps): 30 s on 16 vCPUs (Intel Xeon).", "PBEsol+U single point with band energies, 2 runs (11 atoms, 256 k-points, spin-polarised): 12 s (bands at 15 k-points) and 25 s (bands at 222 k-points) on 16 vCPUs.", "PBEsol+U DFPT Γ-point phonons, permittivity and Born charges with their ground state (11 atoms, 256 k-points, further k-points of its own for the field's response, spin-polarised): 3.1 min on 16 vCPUs (Intel Xeon).", "Together these used 20 vCPU-hours."]}}